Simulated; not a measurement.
{"formula": "FeNiGa2", "space_group": "P4/mmm", "property": "magnetic moments under pressure", "method": {"name": "r²SCAN, from cells of slightly less and more volume with the shape and atoms relaxed, at 0 K", "program": "dft", "known_error": "In our tests of r²SCAN on three strongly magnetic metals, the net moment's fall with pressure was within 12% of the measured one in two of them, but three times too small in YFe₂, and in 29 crystals whose d ln m/d ln V was 1 or more, another meta-GGA found no magnetic order in half, and typically differed by a factor of two in the rest."}, "notes": ["The remaining notes are on the crystal's structure and ground state.", "r²SCAN puts the magnetic metals Cr, Fe and Co too low in energy beside many of their compounds, so one that has been made can seem unstable, most of all where that element is among its competing phases.", "r²SCAN can give a metal moments that are too large, or that the real one lacks, and can choose the wrong order."], "structure": {"cell": {"a": 4.095, "c": 2.921}, "sites": [["Fe", "1a", 0, 0, 0], ["Ni", "1c", 0.5, 0.5, 0], ["Ga", "2e", 0, 0.5, 0.5]], "relaxed_in": "r²SCAN", "starting_structure": "a calculated one from the Alexandria database"}, "values": {"log_moment_slope_with_log_volume": 1.43, "hydrostatic_bulk_modulus_GPa": 150}, "ground_state": {"method": "r²SCAN", "program": "dft", "energy_above_hull_meV_per_atom": 99, "magnetic_order": "antiferromagnetic"}, "notes_on_the_results": {"notes": ["With 2% less and more volume (steps of 0.02 in ln V), and the shape and atoms relaxed, in the same magnetic order, the pressure changes by +3.14 and −2.85 GPa, which is a bulk modulus of 150 GPa. Each 1% of volume changes a by 0.33% and c by 0.35%.", "The integral of the spin density's size, which is 0.68 μB per atom, changes by −2.93% when squeezed and by +2.80% when stretched, so d ln m/d ln V is 1.43."]}, "run_times": {"this_property": ["r²SCAN relaxation in a fixed cell, 5 runs (8 atoms, 864 k-points, spin-polarised, 1 step): 13 to 19 s each on 16 vCPUs (Intel Xeon), summing to 79 s."]}}